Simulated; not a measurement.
{"formula": "C3H9NO3S", "space_group": "P2_12_12_1", "property": "electric field gradients and quadrupole couplings", "method": {"name": "r²SCAN+rVV10", "program": "dft", "known_error": "In our tests on 74 crystals, 83 quadrupole couplings of various elements lay typically 10% from the measured ones, and within 25% four times in five, though small ones can be far off."}, "notes": ["The gradients are for atoms at rest. Vzz is the tensor's principal value of largest size. A coupling is the size of eQVzz/h, for the isotope's tabulated quadrupole moment Q (Stone, IAEA, INDC(NDS)-0833, 2021). A site's number counts its element's sites in the structure's order.", "Our tests had no ²H, and no ¹⁴N in a molecule. Where water or a CH₃, NH₃ or NH₄ group turns, a measured coupling is an average, and can be far smaller.", "The remaining notes are on the crystal's structure and ground state.", "In a crystal of molecules, the gap in r²SCAN+rVV10 was typically 35 to 45% narrower than by G₀W₀ in our tests."], "caution": "Some of these results are doubtful; see the notes after them.", "structure": {"cell": {"a": 5.338, "b": 8.867, "c": 11.828}, "sites": [["C", "4a", 0.1821, 0.1436, 0.0979], ["C", "4a", 0.1889, 0.8678, 0.0609], ["C", "4a", 0.2082, 0.7363, 0.6741], ["H", "4a", -0.0174, 0.13, 0.1132], ["H", "4a", -0.0073, 0.8612, 0.0847], ["H", "4a", 0.0067, 0.7215, 0.6619], ["H", "4a", 0.011, 0.9964, 0.6005], ["H", "4a", 0.2149, 0.0254, 0.7083], ["H", "4a", 0.2035, 0.8896, 0.9706], ["H", "4a", 0.2149, 0.1677, 0.0088], ["H", "4a", 0.2146, 0.2354, 0.585], ["H", "4a", 0.2431, 0.7631, 0.763], ["O", "4a", 0.1206, 0.9219, 0.3323], ["O", "4a", 0.2022, 0.4784, 0.0294], ["O", "4a", 0.2335, 0.4538, 0.728], ["N", "4a", 0.1967, 0.0041, 0.6226], ["S", "4a", 0.1497, 0.4427, 0.148]], "relaxed_in": "r²SCAN+rVV10", "starting_structure": "a measured one from the Crystallography Open Database"}, "values": {"sites": {"C1": {"Vzz_1e21_V_per_m2": 3.84, "asymmetry": 0.45}, "C2": {"Vzz_1e21_V_per_m2": 3.91, "asymmetry": 0.06}, "C3": {"Vzz_1e21_V_per_m2": 1.3, "asymmetry": 0.77}, "H1": {"Vzz_1e21_V_per_m2": 2.65, "asymmetry": 0.09, "isotope": "2H", "quadrupole_coupling_size_MHz": 0.183, "highest_NQR_line_MHz": 0.142}, "H2": {"Vzz_1e21_V_per_m2": 2.81, "asymmetry": 0.09, "isotope": "2H", "quadrupole_coupling_size_MHz": 0.194, "highest_NQR_line_MHz": 0.15}, "H3": {"Vzz_1e21_V_per_m2": 2.64, "asymmetry": 0.03, "isotope": "2H", "quadrupole_coupling_size_MHz": 0.182, "highest_NQR_line_MHz": 0.138}, "H4": {"Vzz_1e21_V_per_m2": 2.89, "asymmetry": 0.09, "isotope": "2H", "quadrupole_coupling_size_MHz": 0.2, "highest_NQR_line_MHz": 0.155}, "H5": {"Vzz_1e21_V_per_m2": 2.56, "asymmetry": 0.08, "isotope": "2H", "quadrupole_coupling_size_MHz": 0.177, "highest_NQR_line_MHz": 0.136}, "H6": {"Vzz_1e21_V_per_m2": 2.72, "asymmetry": 0.08, "isotope": "2H", "quadrupole_coupling_size_MHz": 0.188, "highest_NQR_line_MHz": 0.145}, "H7": {"Vzz_1e21_V_per_m2": 2.64, "asymmetry": 0.06, "isotope": "2H", "quadrupole_coupling_size_MHz": 0.183, "highest_NQR_line_MHz": 0.14}, "H8": {"Vzz_1e21_V_per_m2": 2.72, "asymmetry": 0.08, "isotope": "2H", "quadrupole_coupling_size_MHz": 0.188, "highest_NQR_line_MHz": 0.145}, "H9": {"Vzz_1e21_V_per_m2": 2.74, "asymmetry": 0.04, "isotope": "2H", "quadrupole_coupling_size_MHz": 0.189, "highest_NQR_line_MHz": 0.144}, "O1": {"Vzz_1e21_V_per_m2": 12.5, "asymmetry": 0.12, "isotope": "17O", "quadrupole_coupling_size_MHz": 7.75, "highest_NQR_line_MHz": 2.32}, "O2": {"Vzz_1e21_V_per_m2": 12.5, "asymmetry": 0.14, "isotope": "17O", "quadrupole_coupling_size_MHz": 7.71, "highest_NQR_line_MHz": 2.31}, "O3": {"Vzz_1e21_V_per_m2": 12.1, "asymmetry": 0.11, "isotope": "17O", "quadrupole_coupling_size_MHz": 7.46, "highest_NQR_line_MHz": 2.23}, "N": {"Vzz_1e21_V_per_m2": 2.43, "asymmetry": 0.87, "Vzz_axis": "at 90° to the line to its nearest atom, an H", "isotope": "14N", "quadrupole_coupling_size_MHz": 1.2, "highest_NQR_line_MHz": 1.16}, "S": {"Vzz_1e21_V_per_m2": 1.13, "asymmetry": 0.69, "isotope": "33S", "quadrupole_coupling_size_MHz": 1.9, "highest_NQR_line_MHz": 1.02}}}, "ground_state": {"method": "r²SCAN+rVV10", "program": "dft", "energy_above_hull_meV_per_atom": 128, "magnetic_order": "none"}, "notes_on_the_results": {"notes": ["By Löwdin's projections, N's p orbital along the axis of Vzz holds 1.22 electrons, and the two across it 1.36 each on average. These counts move charge from anions to cations, so they compare only between sites with like neighbours, and to about 0.03 electron. In our tests an imbalance of under 0.2 electron followed the gradient poorly.", "Where the asymmetry is near 1, Vzz's sign and axis say little.", "The remaining notes are on the crystal's structure and ground state.", "Its volume ends 6% smaller than in the measured structure from which it began. The calculation leaves out thermal and zero-point expansion."]}, "run_times": {"this_property": ["r²SCAN+rVV10 single point with electric field gradients (68 atoms, 90 k-points): 31 s on 16 vCPUs (AMD EPYC).", "r²SCAN+rVV10 single point (68 atoms, 90 k-points): 43 s on 16 vCPUs (AMD EPYC).", "Together these used 20 vCPU-minutes."]}}